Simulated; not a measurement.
{"formula": "CdZn7Se8", "space_group": "F-43m", "property": "relaxed structure and formation energy", "method": {"name": "r²SCAN", "program": "dft", "known_error": "On compounds other than oxides and halides in our tests, it missed measured formation enthalpies by 0.06 eV per atom and volumes by 1.6% on average. Its competing phases and elements may have used one too. Put on one zero, their energies agreed within 0.13 meV per atom in nine of ten, but about one magnetic run in fifty ended in another state."}, "notes": ["A learned potential took the relaxation's first steps, and DFT finished it. No distortion of lower symmetry was looked for, except any that an order of spins or orbitals brings, so the crystal may be unstable against one.", "The hull is built from a list of measured and predicted phases of these elements, in the same method. Most of those were relaxed by a learned potential and then loosely by DFT, which in a few left the potential's cell as it was.", "A label such as Zn1 counts that element's sites, in the structure's order.", "The formation energy is relative to hcp Cd, hcp Zn and trigonal Se.", "Our list of phases has no other structure of this formula, so none was compared.", "The gap in r²SCAN is typically 20 to 30% too narrow, by our tests."], "caution": "Some of these results are doubtful; see the notes after them.", "structure": {"cell": {"a": 11.452}, "sites": [["Cd", "4a", 0, 0, 0], ["Zn", "4b", 0.5, 0.5, 0.5], ["Zn", "24g", 0.0007, 0.25, 0.25], ["Se", "16e", 0.3749, 0.3749, 0.3749], ["Se", "16e", 0.8692, 0.8692, 0.8692]], "relaxed_in": "r²SCAN", "before_relaxation": {"source": "an ordered model of a disordered alloy, made by putting other elements into a structure from the Materials Project or the Crystallography Open Database and relaxing it with the learned potential PET-OMat", "space_group": "F-43m", "cell": {"a": 11.6}, "sites": [["Cd", "4a", 0, 0, 0], ["Zn", "4b", 0.5, 0.5, 0.5], ["Zn", "24g", 0.0008, 0.25, 0.25], ["Se", "16e", 0.375, 0.375, 0.375], ["Se", "16e", 0.8693, 0.8693, 0.8693]]}}, "values": {"formation_energy_eV_per_atom": -0.828, "energy_above_hull_meV_per_atom": 12, "cohesive_energy_eV_per_atom": 2.8, "band_gap_eV": 1.68, "density_g_per_cm3": 5.32, "volume_Å3_per_atom": 23.47, "magnetic_order": "none", "dimensions_of_bonding": 3, "is_polar": false, "nearest_neighbours_Å": {"Zn–Se": 2.45, "Cd–Se": 2.6}, "neighbours": {"Cd": "4 Se at 2.60 Å [CdSe₄ tetrahedron]", "Zn1": "4 Se at 2.48 Å [ZnSe₄ tetrahedron]", "Zn2": "4 Se (2 at 2.45 and 2 at 2.47 Å) [ZnSe₄ tetrahedron, angles 104 to 111°]", "Se1": "4 Zn (3 at 2.47 and 1 at 2.48 Å)", "Se2": "3 Zn at 2.45 Å and 1 Cd at 2.60 Å"}, "lowest_mixture_of_other_formulas": [{"formula": "ZnSe", "space_group": "F-43m", "share_of_atoms": 0.875, "formation_energy_eV_per_atom": -0.851, "structure_is_from": "the Materials Project"}, {"formula": "CdSe", "space_group": "P6_3mc", "share_of_atoms": 0.125, "formation_energy_eV_per_atom": -0.765, "structure_is_from": "the Materials Project"}], "energy_above_that_mixture_meV_per_atom": 12}, "notes_on_the_results": {"notes": ["Through its 4 Se, Cd shares corners with 12 Zn. Through its 4 Se, Zn1 shares corners with 12 Zn (Zn–Se–Zn 110°). Through its 4 Se, Zn2 shares corners with 2 Cd and 10 Zn (Zn–Se–Zn 109 to 112°).", "No moments survive from a start with parallel spins.", "Whether the band gap is direct is left open, since the calculated cell is nearly 8 copies of a smaller one, whose bands it folds together."]}, "run_times": {"relaxation_and_ground_state": ["The learned potential PET-MAD, first guess at the structure, which DFT may not use (16 atoms): 10 s on 4 vCPUs (Intel Xeon).", "r²SCAN single point, 2 runs (16 atoms): 14 s (3×3×3 k-mesh, spin-polarised) and 19 s (5×5×5 k-mesh) on 4 vCPUs (AMD EPYC).", "r²SCAN relaxation (16 atoms, 3×3×3 k-mesh, 3 steps): 14 s on 4 vCPUs (AMD EPYC).", "r²SCAN single point with band energies, 2 runs (16 atoms, 3×3×3 k-mesh): 11 s (bands at 2 k-points) and 24 s (bands at 22 k-points) on 4 vCPUs (AMD EPYC).", "Together these used 6.1 vCPU-minutes."]}}